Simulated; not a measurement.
{"material": "amorphous Nb₀.₉Al₀.₁O₂.₄ on Ge", "family": "amorphous insulators on silicon, germanium and other cubic channels", "design": {"channel": "Ge", "host": "Nb", "guest": "Al", "share": 0.1, "nitrogen": 0}, "what": "one periodic stack of amorphous Nb₀.₉Al₀.₁O₂.₄ and Ge(001), with two interfaces", "formula": "Al4Nb34Ge88O107", "method": "A stack is periodic, with two abrupt interfaces on Ge(001), and has no native oxide, interlayer, hydrogen or fixed charge. The insulator has just enough extra anions to take the electrons of the faces' cut bonds. The insulator was melted and quenched between the faces by the learned potential PET-MAD, with every mass set to 25 u, under restraints that keep the channel whole, its back bonds free of anions, the anions apart and the film unpolarised. Then r²SCAN relaxed it for up to about eight steps at one k-point, with the channel's inner planes held, and lined up the two sides by the potentials at their atoms. The insulator's edges are medians over 6 cells of the glass alone, which PET-MAD quenched and r²SCAN relaxed. They are from PBE0 with 1/ε∞ of exact exchange, in one snapshot of PET-MAD's zero-point and 300 K vibrations. The channel's edges are HSE06's at r²SCAN's lattice, with the valence edge raised as spin–orbit coupling raises r²SCAN's. The code is our DFT code, but for the channel's lattice and spin–orbit shift and the glass's ε∞, which are VASP's.", "check_against_measurements": {"summary": "This method failed its check, against internal photoemission from one group on 12 channels and photoemission from seven groups on silicon. Between channels, a change in the insulator's conduction edge over the channel's valence edge was 0.68 eV off (root mean square), where 0.5 was allowed and predicting no change gives 0.70. A change of insulator was 0.69 eV off for electrons, against 0.64, and 0.87 for holes, against 0.92. Without silica, both were about twice as far off as predicting no change. Against internal photoemission, the conduction edges of insulators other than silica lay 0.5 eV too low on silicon, on average, and 0.5 eV too high on germanium. Barriers for holes were 0.7 eV too high on average, and Al₂O₃'s and HfO₂'s on silicon 0.9 to 2.3 eV too high. Nine of the alloy channels weren't compared, SiGe among them. The channel's gap, which the barrier for electrons subtracts, is unchecked, as are the density, the permittivity and the bonds.", "properties": {}}, "caveats": ["The potential feels no long-range field, and it sets where the ions near the interface end up, and so the interface's dipole. Melting eight pairs again in r²SCAN moved their mean barriers by up to 0.7 eV, and the standard errors leave that out.", "A stack has a gap if r²SCAN gives it over 0.3 eV at its one k-point. The others are averaged in, and the mean is unsound if they are the majority.", "By our own rule, a cell is partly crystallised if its cations' strongest Bragg peak is over half a perfect crystal's. Glassy ones have 0.15 to 0.4 of it, and some lie between.", "The hybrid's gaps of these glasses can miss those of real films by about 2 eV either way. Silica's is 9.9 eV against a measured 8.9 (Afanas'ev and Stesmans, 2000)."], "this_stack": {"electron_barrier_ev": 0.966, "hole_barrier_ev": 3.772, "r2scan_gap_at_one_k_point_ev": 0.684}, "mean_of_all_stacks": {"electron_barrier_ev": 1.015, "hole_barrier_ev": 3.721, "percent_with_a_gap": 70.0}, "partly_crystallised": false, "strongest_bragg_peak_of_the_cations": 0.279, "mean_atom_of_the_channel_faces": {"bonds_to_insulator_anions": 2.25, "bonds_to_insulator_cations": 0.0, "bonds_along_the_face": 0.0, "share_with_under_four_bonds": 0.0}, "largest_force_left_ev_angstrom": 0.15, "quench_ps": 14.1, "structure_from_learned_potential": {"lattice_angstrom": [[11.361, 0.0, 0.0], [0.0, 11.361, 0.0], [0.0, 0.0, 39.851]], "sites_fractional": [["Ge", 0.0014, 0.9818, 0.3559], ["Ge", 0.2802, 0.2648, 0.3566], ["Ge", 0.9943, 0.4309, 0.3726], ["Ge", 0.2486, 0.7754, 0.3558], ["Ge", 0.4672, 0.9719, 0.3588], ["Ge", 0.7614, 0.2743, 0.3529], ["Ge", 0.4944, 0.4759, 0.356], ["Ge", 0.7957, 0.7531, 0.3557], ["Ge", 0.1241, 0.3753, 0.3247], ["Ge", 0.3807, 0.1214, 0.3201], ["Ge", 0.1294, 0.881, 0.3157], ["Ge", 0.3722, 0.6271, 0.3259], ["Ge", 0.6291, 0.3807, 0.3157], ["Ge", 0.8753, 0.1197, 0.3234], ["Ge", 0.63, 0.869, 0.3274], ["Ge", 0.9037, 0.6059, 0.3212], ["Ge", 0.0, 0.2481, 0.2873], ["Ge", 0.2546, 0.0069, 0.2835], ["Ge", 0.9994, 0.7491, 0.2844], ["Ge", 0.2492, 0.5028, 0.2878], ["Ge", 0.5016, 0.2491, 0.2844], ["Ge", 0.7458, 0.9978, 0.2876], ["Ge", 0.5023, 0.7487, 0.2885], ["Ge", 0.7581, 0.5103, 0.2845], ["Ge", 0.125, 0.125, 0.2494], ["Ge", 0.375, 0.375, 0.2494], ["Ge", 0.125, 0.625, 0.2494], ["Ge", 0.375, 0.875, 0.2494], ["Ge", 0.625, 0.125, 0.2494], ["Ge", 0.875, 0.375, 0.2494], ["Ge", 0.625, 0.625, 0.2494], ["Ge", 0.875, 0.875, 0.2494], ["Ge", 0.0, 0.0, 0.2138], ["Ge", 0.25, 0.25, 0.2138], ["Ge", 0.0, 0.5, 0.2138], ["Ge", 0.25, 0.75, 0.2138], ["Ge", 0.5, 0.0, 0.2138], ["Ge", 0.75, 0.25, 0.2138], ["Ge", 0.5, 0.5, 0.2138], ["Ge", 0.75, 0.75, 0.2138], ["Ge", 0.125, 0.375, 0.1782], ["Ge", 0.375, 0.125, 0.1782], ["Ge", 0.125, 0.875, 0.1782], ["Ge", 0.375, 0.625, 0.1782], ["Ge", 0.625, 0.375, 0.1782], ["Ge", 0.875, 0.125, 0.1782], ["Ge", 0.625, 0.875, 0.1782], ["Ge", 0.875, 0.625, 0.1782], ["Ge", 0.0, 0.25, 0.1425], ["Ge", 0.25, 0.0, 0.1425], ["Ge", 0.0, 0.75, 0.1425], ["Ge", 0.25, 0.5, 0.1425], ["Ge", 0.5, 0.25, 0.1425], ["Ge", 0.75, 0.0, 0.1425], ["Ge", 0.5, 0.75, 0.1425], ["Ge", 0.75, 0.5, 0.1425], ["Ge", 0.125, 0.125, 0.1069], ["Ge", 0.375, 0.375, 0.1069], ["Ge", 0.125, 0.625, 0.1069], ["Ge", 0.375, 0.875, 0.1069], ["Ge", 0.625, 0.125, 0.1069], ["Ge", 0.875, 0.375, 0.1069], ["Ge", 0.625, 0.625, 0.1069], ["Ge", 0.875, 0.875, 0.1069], ["Ge", 0.996, 0.0066, 0.0707], ["Ge", 0.2468, 0.2505, 0.072], ["Ge", 0.0028, 0.4981, 0.0695], ["Ge", 0.248, 0.749, 0.0715], ["Ge", 0.5, 0.002, 0.0707], ["Ge", 0.752, 0.2501, 0.0695], ["Ge", 0.4962, 0.504, 0.0723], ["Ge", 0.7522, 0.75, 0.071], ["Ge", 0.1446, 0.3856, 0.0346], ["Ge", 0.3699, 0.1262, 0.0367], ["Ge", 0.1215, 0.8745, 0.0382], ["Ge", 0.3715, 0.626, 0.0362], ["Ge", 0.6229, 0.3831, 0.0378], ["Ge", 0.881, 0.1332, 0.0315], ["Ge", 0.6341, 0.8847, 0.0367], ["Ge", 0.8723, 0.622, 0.0341], ["Ge", 0.0088, 0.2733, 0.9979], ["Ge", 0.2353, 0.0044, 0.002], ["Ge", 0.9785, 0.7746, 0.0024], ["Ge", 0.2923, 0.4897, 0.9915], ["Ge", 0.4813, 0.2725, 0.0054], ["Ge", 0.7711, 0.986, 0.997], ["Ge", 0.5156, 0.7445, 0.0059], ["Ge", 0.7154, 0.5286, 0.9999], ["O", 0.7349, 0.49, 0.9569], ["O", 0.0789, 0.9699, 0.9196], ["O", 0.0095, 0.5415, 0.4024], ["O", 0.171, 0.1104, 0.8508], ["O", 0.3392, 0.0798, 0.4582], ["O", 0.5019, 0.0142, 0.9315], ["O", 0.1168, 0.634, 0.8309], ["O", 0.0058, 0.7383, 0.8888], ["O", 0.2956, 0.2736, 0.8085], ["O", 0.4679, 0.1649, 0.6133], ["O", 0.8762, 0.8757, 0.9858], ["Nb", 0.2204, 0.1593, 0.6921], ["Nb", 0.7382, 0.3334, 0.5704], ["O", 0.8526, 0.162, 0.4063], ["O", 0.2289, 0.0629, 0.7849], ["Nb", 0.7135, 0.4705, 0.8553], ["O", 0.6575, 0.0302, 0.6469], ["Nb", 0.1523, 0.1234, 0.9375], ["O", 0.4463, 0.4511, 0.7309], ["O", 0.7464, 0.3748, 0.4528], ["O", 0.1181, 0.0966, 0.9861], ["O", 0.3456, 0.5966, 0.9585], ["O", 0.8416, 0.3944, 0.3707], ["O", 0.4537, 0.7569, 0.9009], ["O", 0.8458, 0.1241, 0.6892], ["Nb", 0.8438, 0.3829, 0.9396], ["O", 0.9759, 0.4581, 0.9151], ["Nb", 0.5976, 0.5343, 0.719], ["O", 0.532, 0.6787, 0.7369], ["O", 0.4111, 0.4198, 0.616], ["O", 0.2865, 0.8762, 0.8242], ["O", 0.8105, 0.6919, 0.3961], ["Nb", 0.3026, 0.0125, 0.8477], ["Nb", 0.5075, 0.7207, 0.8532], ["O", 0.6409, 0.6252, 0.8531], ["O", 0.8972, 0.3804, 0.9863], ["O", 0.3069, 0.4225, 0.9133], ["O", 0.2255, 0.2849, 0.7456], ["O", 0.0853, 0.1068, 0.7285], ["O", 0.1827, 0.9016, 0.7309], ["O", 0.6588, 0.0861, 0.8877], ["Nb", 0.7995, 0.7831, 0.7214], ["O", 0.6235, 0.994, 0.7778], ["O", 0.838, 0.3696, 0.6774], ["O", 0.9059, 0.5264, 0.774], ["O", 0.4452, 0.0849, 0.835], ["O", 0.0839, 0.8753, 0.7858], ["O", 0.4647, 0.2137, 0.7714], ["O", 0.3601, 0.642, 0.845], ["O", 0.9186, 0.8553, 0.3706], ["Nb", 0.6243, 0.3586, 0.4214], ["O", 0.2671, 0.1965, 0.3974], ["Nb", 0.3977, 0.1522, 0.4248], ["Nb", 0.9969, 0.1719, 0.4191], ["O", 0.423, 0.919, 0.7592], ["O", 0.3945, 0.364, 0.3697], ["O", 0.6563, 0.255, 0.3873], ["Nb", 0.0946, 0.8075, 0.9227], ["O", 0.2644, 0.4964, 0.7855], ["O", 0.4779, 0.4087, 0.7984], ["Al", 0.6193, 0.1476, 0.6207], ["O", 0.253, 0.774, 0.9172], ["O", 0.9922, 0.7527, 0.4458], ["Nb", 0.4769, 0.2725, 0.8248], ["Nb", 0.2575, 0.8746, 0.7725], ["O", 0.2083, 0.0538, 0.6623], ["O", 0.572, 0.1872, 0.9796], ["O", 0.1403, 0.2473, 0.8986], ["Nb", 0.8285, 0.3978, 0.7719], ["Nb", 0.3527, 0.3845, 0.7652], ["O", 0.2659, 0.9492, 0.9604], ["O", 0.1416, 0.7441, 0.3862], ["O", 0.6094, 0.109, 0.715], ["O", 0.7649, 0.4227, 0.6102], ["O", 0.3568, 0.8721, 0.3733], ["Nb", 0.9335, 0.2617, 0.6983], ["Nb", 0.9841, 0.7097, 0.4051], ["O", 0.6056, 0.3776, 0.5551], ["Nb", 0.0317, 0.5832, 0.8667], ["O", 0.7792, 0.0112, 0.8277], ["O", 0.7675, 0.2079, 0.7711], ["Al", 0.4526, 0.3766, 0.8945], ["O", 0.84, 0.9709, 0.7411], ["O", 0.6142, 0.641, 0.9892], ["Nb", 0.0243, 0.938, 0.7473], ["Nb", 0.6272, 0.037, 0.8458], ["O", 0.5334, 0.2722, 0.9181], ["Nb", 0.797, 0.0602, 0.7811], ["O", 0.9633, 0.7903, 0.7305], ["O", 0.0434, 0.2619, 0.952], ["O", 0.4968, 0.2849, 0.4409], ["O", 0.4766, 0.5347, 0.8977], ["Nb", 0.1387, 0.4041, 0.9216], ["O", 0.7338, 0.775, 0.7683], ["Nb", 0.6229, 0.1484, 0.9351], ["O", 0.6132, 0.4883, 0.675], ["O", 0.5195, 0.7509, 0.8048], ["Nb", 0.4015, 0.8925, 0.9317], ["O", 0.7178, 0.0236, 0.958], ["O", 0.9763, 0.2129, 0.4661], ["O", 0.0788, 0.2638, 0.6793], ["O", 0.3633, 0.2921, 0.8642], ["Nb", 0.8302, 0.2713, 0.4855], ["O", 0.1614, 0.5786, 0.906], ["O", 0.5714, 0.4895, 0.3967], ["O", 0.1217, 0.4251, 0.863], ["O", 0.2942, 0.1712, 0.9428], ["O", 0.3203, 0.9738, 0.8915], ["O", 0.3243, 0.2759, 0.6735], ["O", 0.3947, 0.3759, 0.983], ["O", 0.2767, 0.7181, 0.7766], ["Nb", 0.5755, 0.8113, 0.7642], ["Al", 0.2565, 0.624, 0.8112], ["O", 0.7148, 0.1817, 0.5884], ["O", 0.7775, 0.2358, 0.9359], ["O", 0.1652, 0.4547, 0.9661], ["O", 0.8812, 0.5557, 0.854], ["O", 0.3594, 0.0956, 0.7187], ["O", 0.0511, 0.74, 0.9637], ["O", 0.6906, 0.4389, 0.7467], ["O", 0.7398, 0.1529, 0.4885], ["O", 0.4601, 0.8154, 0.9698], ["O", 0.9477, 0.3115, 0.7436], ["Nb", 0.1868, 0.2803, 0.8477], ["O", 0.0479, 0.3079, 0.3978], ["Nb", 0.4415, 0.2986, 0.6396], ["O", 0.56, 0.8836, 0.8548], ["Nb", 0.4896, 0.0801, 0.7457], ["O", 0.0741, 0.2732, 0.8112], ["Nb", 0.7211, 0.0085, 0.6884], ["O", 0.6415, 0.8802, 0.7174], ["O", 0.0604, 0.0393, 0.394], ["Nb", 0.3378, 0.6063, 0.9129], ["O", 0.5641, 0.3796, 0.8578], ["O", 0.7723, 0.3898, 0.818], ["O", 0.6219, 0.1918, 0.8248], ["O", 0.618, 0.2779, 0.6481], ["Al", 0.7157, 0.4, 0.6511], ["O", 0.8436, 0.3326, 0.5292], ["O", 0.7594, 0.4179, 0.8954], ["O", 0.4884, 0.0505, 0.3972], ["O", 0.9743, 0.0762, 0.7812], ["O", 0.8151, 0.8726, 0.6803], ["Nb", 0.1286, 0.1808, 0.7734], ["O", 0.7443, 0.6359, 0.711]]}, "structure_after_r2scan": {"lattice_angstrom": [[11.361, 0.0, 0.0], [0.0, 11.361, 0.0], [0.0, 0.0, 39.851]], "sites_fractional": [["Ge", 0.9959, 0.9782, 0.3533], ["Ge", 0.2818, 0.2561, 0.3531], ["Ge", 0.9986, 0.425, 0.3726], ["Ge", 0.2474, 0.7722, 0.3545], ["Ge", 0.4677, 0.9678, 0.3575], ["Ge", 0.7656, 0.2643, 0.3569], ["Ge", 0.4878, 0.4718, 0.3542], ["Ge", 0.7965, 0.7466, 0.3531], ["Ge", 0.1239, 0.3682, 0.3246], ["Ge", 0.3858, 0.1163, 0.3182], ["Ge", 0.1303, 0.8792, 0.315], ["Ge", 0.3691, 0.6235, 0.325], ["Ge", 0.6343, 0.3751, 0.3181], ["Ge", 0.8705, 0.1177, 0.3217], ["Ge", 0.6289, 0.8636, 0.3267], ["Ge", 0.907, 0.6028, 0.3198], ["Ge", 0.9983, 0.2464, 0.2866], ["Ge", 0.254, 0.0055, 0.2826], ["Ge", 0.998, 0.749, 0.2834], ["Ge", 0.2464, 0.499, 0.2873], ["Ge", 0.5048, 0.2511, 0.2842], ["Ge", 0.7428, 0.994, 0.2865], ["Ge", 0.4993, 0.7463, 0.2877], ["Ge", 0.7568, 0.5077, 0.2844], ["Ge", 0.125, 0.125, 0.2494], ["Ge", 0.375, 0.375, 0.2494], ["Ge", 0.125, 0.625, 0.2494], ["Ge", 0.375, 0.875, 0.2494], ["Ge", 0.625, 0.125, 0.2494], ["Ge", 0.875, 0.375, 0.2494], ["Ge", 0.625, 0.625, 0.2494], ["Ge", 0.875, 0.875, 0.2494], ["Ge", 0.0, 0.0, 0.2138], ["Ge", 0.25, 0.25, 0.2138], ["Ge", 0.0, 0.5, 0.2138], ["Ge", 0.25, 0.75, 0.2138], ["Ge", 0.5, 0.0, 0.2138], ["Ge", 0.75, 0.25, 0.2138], ["Ge", 0.5, 0.5, 0.2138], ["Ge", 0.75, 0.75, 0.2138], ["Ge", 0.125, 0.375, 0.1782], ["Ge", 0.375, 0.125, 0.1782], ["Ge", 0.125, 0.875, 0.1782], ["Ge", 0.375, 0.625, 0.1782], ["Ge", 0.625, 0.375, 0.1782], ["Ge", 0.875, 0.125, 0.1782], ["Ge", 0.625, 0.875, 0.1782], ["Ge", 0.875, 0.625, 0.1782], ["Ge", 0.0, 0.25, 0.1425], ["Ge", 0.25, 0.0, 0.1425], ["Ge", 0.0, 0.75, 0.1425], ["Ge", 0.25, 0.5, 0.1425], ["Ge", 0.5, 0.25, 0.1425], ["Ge", 0.75, 0.0, 0.1425], ["Ge", 0.5, 0.75, 0.1425], ["Ge", 0.75, 0.5, 0.1425], ["Ge", 0.125, 0.125, 0.1069], ["Ge", 0.375, 0.375, 0.1069], ["Ge", 0.125, 0.625, 0.1069], ["Ge", 0.375, 0.875, 0.1069], ["Ge", 0.625, 0.125, 0.1069], ["Ge", 0.875, 0.375, 0.1069], ["Ge", 0.625, 0.625, 0.1069], ["Ge", 0.875, 0.875, 0.1069], ["Ge", 0.9968, 0.0051, 0.0705], ["Ge", 0.248, 0.2491, 0.072], ["Ge", 0.0041, 0.4943, 0.0693], ["Ge", 0.2494, 0.7469, 0.0718], ["Ge", 0.5017, 0.9999, 0.0715], ["Ge", 0.7555, 0.2485, 0.0692], ["Ge", 0.4978, 0.502, 0.0718], ["Ge", 0.7513, 0.7495, 0.0713], ["Ge", 0.1398, 0.3749, 0.0331], ["Ge", 0.3729, 0.1231, 0.0373], ["Ge", 0.1198, 0.8686, 0.0379], ["Ge", 0.3701, 0.623, 0.0353], ["Ge", 0.6239, 0.3781, 0.0368], ["Ge", 0.8835, 0.1299, 0.0299], ["Ge", 0.6335, 0.8842, 0.0361], ["Ge", 0.8713, 0.6189, 0.0347], ["Ge", 0.0261, 0.2482, 0.9939], ["Ge", 0.2347, 0.0032, 0.0046], ["Ge", 0.9714, 0.7717, 0.0033], ["Ge", 0.2846, 0.4782, 0.994], ["Ge", 0.4807, 0.2672, 0.005], ["Ge", 0.7697, 0.9847, 0.9965], ["Ge", 0.5169, 0.7404, 0.0065], ["Ge", 0.7145, 0.5285, 0.0004], ["O", 0.744, 0.4898, 0.9575], ["O", 0.0687, 0.9444, 0.9248], ["O", 0.0125, 0.5377, 0.4017], ["O", 0.175, 0.0982, 0.8451], ["O", 0.3212, 0.0645, 0.454], ["O", 0.4991, 0.0035, 0.9268], ["O", 0.1121, 0.6148, 0.8298], ["O", 0.9995, 0.7184, 0.8878], ["O", 0.3007, 0.2565, 0.8059], ["O", 0.434, 0.1366, 0.6089], ["O", 0.8731, 0.873, 0.9852], ["Nb", 0.179, 0.1295, 0.6862], ["Nb", 0.7133, 0.3081, 0.5699], ["O", 0.84, 0.1722, 0.3959], ["O", 0.1817, 0.0543, 0.7773], ["Nb", 0.7177, 0.4623, 0.8508], ["O", 0.6256, 0.9949, 0.6404], ["Nb", 0.1864, 0.1059, 0.9353], ["O", 0.4171, 0.4207, 0.7258], ["O", 0.7173, 0.3735, 0.4537], ["O", 0.1258, 0.0951, 0.9845], ["O", 0.353, 0.5836, 0.958], ["O", 0.8463, 0.393, 0.3683], ["O", 0.4352, 0.7501, 0.8985], ["O", 0.8133, 0.0895, 0.6835], ["Nb", 0.8414, 0.3793, 0.9375], ["O", 0.9802, 0.4382, 0.9113], ["Nb", 0.566, 0.5079, 0.7158], ["O", 0.4997, 0.6511, 0.7352], ["O", 0.376, 0.3877, 0.6114], ["O", 0.2686, 0.8766, 0.8228], ["O", 0.8086, 0.6885, 0.394], ["Nb", 0.2968, 0.9981, 0.8514], ["Nb", 0.4964, 0.6977, 0.8523], ["O", 0.6379, 0.6112, 0.8472], ["O", 0.9136, 0.3552, 0.9793], ["O", 0.3145, 0.4159, 0.912], ["O", 0.1943, 0.2681, 0.7436], ["O", 0.0375, 0.0849, 0.7213], ["O", 0.1496, 0.8864, 0.7291], ["O", 0.6606, 0.0761, 0.8847], ["Nb", 0.7686, 0.7565, 0.7181], ["O", 0.5915, 0.9753, 0.7695], ["O", 0.7994, 0.3298, 0.6811], ["O", 0.8735, 0.5149, 0.7621], ["O", 0.4363, 0.0752, 0.8395], ["O", 0.0511, 0.8625, 0.7844], ["O", 0.4399, 0.1915, 0.7633], ["O", 0.3529, 0.6313, 0.839], ["O", 0.9155, 0.8509, 0.3676], ["Nb", 0.5953, 0.3627, 0.4217], ["O", 0.2605, 0.1831, 0.3928], ["Nb", 0.3851, 0.1409, 0.4222], ["Nb", 0.9777, 0.1667, 0.4165], ["O", 0.3899, 0.9003, 0.7556], ["O", 0.3893, 0.3588, 0.368], ["O", 0.6439, 0.264, 0.3889], ["Nb", 0.0822, 0.7875, 0.9243], ["O", 0.2571, 0.476, 0.7832], ["O", 0.4762, 0.3875, 0.7911], ["Al", 0.5858, 0.1174, 0.6159], ["O", 0.2458, 0.7639, 0.923], ["O", 0.9873, 0.7491, 0.4436], ["Nb", 0.4767, 0.2647, 0.8199], ["Nb", 0.2228, 0.8665, 0.7712], ["O", 0.1635, 0.0239, 0.6567], ["O", 0.563, 0.1862, 0.9756], ["O", 0.169, 0.2282, 0.8954], ["Nb", 0.8068, 0.3807, 0.7657], ["Nb", 0.3282, 0.3539, 0.761], ["O", 0.2753, 0.9552, 0.9623], ["O", 0.1404, 0.7443, 0.3852], ["O", 0.57, 0.0761, 0.7062], ["O", 0.7459, 0.3864, 0.6114], ["O", 0.3544, 0.8713, 0.3713], ["Nb", 0.9037, 0.221, 0.6982], ["Nb", 0.9823, 0.7057, 0.4029], ["O", 0.5814, 0.3619, 0.5565], ["Nb", 0.0294, 0.5674, 0.8664], ["O", 0.753, 0.986, 0.8213], ["O", 0.7401, 0.1908, 0.7573], ["Al", 0.4564, 0.3766, 0.8898], ["O", 0.8063, 0.9499, 0.7384], ["O", 0.617, 0.6412, 0.9883], ["Nb", 0.9899, 0.9202, 0.745], ["Nb", 0.6143, 0.0182, 0.8451], ["O", 0.5338, 0.2677, 0.9133], ["Nb", 0.7496, 0.0466, 0.7748], ["O", 0.933, 0.7731, 0.7284], ["O", 0.0711, 0.2444, 0.9475], ["O", 0.4691, 0.2806, 0.4395], ["O", 0.4702, 0.5386, 0.8895], ["Nb", 0.1464, 0.3854, 0.9201], ["O", 0.7024, 0.7518, 0.7643], ["Nb", 0.619, 0.1439, 0.9327], ["O", 0.5838, 0.4574, 0.6723], ["O", 0.5045, 0.742, 0.8032], ["Nb", 0.3975, 0.8836, 0.9324], ["O", 0.7143, 0.0239, 0.9574], ["O", 0.9349, 0.1932, 0.4625], ["O", 0.0359, 0.2371, 0.6738], ["O", 0.365, 0.2965, 0.8599], ["Nb", 0.7944, 0.258, 0.4835], ["O", 0.1628, 0.5679, 0.9045], ["O", 0.5521, 0.495, 0.3961], ["O", 0.1276, 0.4099, 0.8617], ["O", 0.3141, 0.1747, 0.9463], ["O", 0.2851, 0.9838, 0.8985], ["O", 0.2811, 0.2445, 0.6667], ["O", 0.3929, 0.3719, 0.9841], ["O", 0.2477, 0.71, 0.7751], ["Nb", 0.5435, 0.788, 0.7604], ["Al", 0.2454, 0.6056, 0.8073], ["O", 0.6831, 0.1537, 0.5844], ["O", 0.7696, 0.2352, 0.9325], ["O", 0.1686, 0.4466, 0.9628], ["O", 0.8827, 0.5352, 0.8498], ["O", 0.3189, 0.0708, 0.7127], ["O", 0.0361, 0.7193, 0.9648], ["O", 0.6602, 0.4183, 0.7435], ["O", 0.6954, 0.1457, 0.4841], ["O", 0.4625, 0.8085, 0.9687], ["O", 0.9386, 0.2863, 0.7437], ["Nb", 0.1946, 0.2708, 0.8452], ["O", 0.0441, 0.3017, 0.4001], ["Nb", 0.4076, 0.2686, 0.6355], ["O", 0.5435, 0.8666, 0.8542], ["Nb", 0.4531, 0.0564, 0.7382], ["O", 0.0737, 0.2624, 0.8092], ["Nb", 0.6886, 0.9763, 0.682], ["O", 0.6115, 0.8495, 0.7126], ["O", 0.0422, 0.0342, 0.3935], ["Nb", 0.3317, 0.5991, 0.914], ["O", 0.5676, 0.3668, 0.8524], ["O", 0.7703, 0.3738, 0.8124], ["O", 0.6121, 0.1634, 0.816], ["O", 0.5844, 0.2446, 0.6448], ["Al", 0.6863, 0.3624, 0.6509], ["O", 0.8124, 0.3075, 0.5283], ["O", 0.7514, 0.4216, 0.8927], ["O", 0.4884, 0.0456, 0.396], ["O", 0.9372, 0.0633, 0.7774], ["O", 0.7868, 0.8425, 0.6764], ["Nb", 0.0762, 0.1709, 0.7695], ["O", 0.7124, 0.6117, 0.7069]]}, "definitions": "The barrier for holes is the channel's valence edge less the insulator's, and that for electrons is the insulator's conduction edge less the channel's. By our own rule, the glass's valence edge passes over one filled level for every 20 anions, which in oxides usually puts it 0.2 to 0.7 eV under the highest, and with nitrogen can put it further. Its conduction edge passes over up to as many empty levels that are spread over fewer than ten atoms.", "run_times": ["r²SCAN and HSE06 on the channel's crystal in our DFT code (8 atoms): 44 s on 16 vCPUs (Intel Xeon).", "melt, quench and vibrations of the glass with PET-MAD, 6 runs (102 atoms): 1,402 to 2,180 s each on 4 vCPUs (AMD EPYC).", "r²SCAN relaxation of the glass in our DFT code, 6 runs (102 atoms): 174 to 1,583 s each on 16 vCPUs (AMD EPYC, Intel Xeon).", "levels of the glass in our DFT code, once with HSE06 and twice with dielectric-dependent PBE0, 6 runs (102 atoms): 289 to 652 s each on 16 vCPUs (AMD EPYC, Intel Xeon).", "melt and quench of the insulator on the channel with PET-MAD, 10 runs (233 atoms): 970 to 1,464 s each on 16 vCPUs (AMD EPYC).", "r²SCAN relaxation of the stack in our DFT code, 10 runs (233 atoms): 379 to 1,025 s each on 16 vCPUs (AMD EPYC, Intel Xeon)."]}